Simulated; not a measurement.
{"material": "amorphous Hf₀.₉P₀.₁O₂.₀₅ on 4H-SiC", "family": "amorphous insulators on GaN and silicon carbide", "design": {"channel": "4H-SiC", "host": "Hf", "guest": "P", "share": 0.1, "nitrogen": 0}, "what": "one periodic stack of amorphous Hf₀.₉P₀.₁O₂.₀₅ and 4H-SiC(0001), with two interfaces", "formula": "Hf32C120H24O86P4Si120", "method": "Quenched from the melt with the learned potential PET-MAD, and partly relaxed in r²SCAN with the channel's inner planes held. The barriers use this stack's line-up, HSE06 edges for the channel, and dielectric-dependent PBE0 edges for the vibrating glass. The channel is two mirrored halves, whose backs are capped with hydrogen and face each other across a gap.", "check_against_measurements": {"summary": "Barriers for holes were compared with 18 photoemission values from three groups, mostly of simple oxides on GaN. A change of insulator within one group's values was 0.63 eV off, against 1.03 eV for predicting no change, but among the metal oxides alone it was hardly better than predicting no change. Barriers for electrons failed the same check (1.6 eV off, no better than no change), and oxynitrides, the interface's own dipole and the other properties are unchecked.", "properties": {"barrier for holes": {"bar": "missed, with an error in a change of 0.63 eV, where 0.5 was allowed and predicting no change gives 1.03", "least_change_taken_as_resolved": "0.65 eV"}}, "failed": {"barrier for electrons": "an error in a change of 1.63 eV, against a bar of 0.50 and 1.60 for predicting no change"}}, "known_limit": "Against 12 measured cases on GaN and SiC, ten of this method's conduction edges were within about 0.8 eV, as often high as low. MgO's was about 3 eV too low, and that of an oxide of Al and Ti 1.5 eV too high. So a change in the barrier for electrons between insulators was no better than predicting none.", "caveats": ["By our own rule, a cell is partly crystallised if its cations' strongest Bragg peak is over half a perfect crystal's. Glassy ones have 0.15 to 0.4 of it, and some lie between.", "The hybrid's gaps of these glasses can miss those of real films by about 2 eV either way. Silica's is 9.9 eV against a measured 8.9 (Afanas'ev and Stesmans, 2000), and MgO's barriers on GaN are 2.3 eV for holes and 0.1 for electrons, against a measured 1.2 and 2.8 (Supardan and colleagues, 2019)."], "against_photoemission": "This very pair wasn't compared. In the check's HfO₂ on 4H-SiC, the insulator's conduction edge over the channel's valence edge is 0.23 eV above one group's measured value, and the barrier for holes is 0.57 eV above one group's measured value. This design may miss by another amount.", "quench_ps": 13.8, "partly_crystallised": false, "strongest_bragg_peak_of_the_cations": 0.281, "barriers_ev": {"electrons": 1.332, "holes": 1.927}, "r2scan_gap_at_one_k_point_ev": 3.047, "largest_force_left_ev_angstrom": 0.037, "structure_from_learned_potential": {"lattice_angstrom": [[9.228, 5.328, 0.0], [-9.228, 5.328, 0.0], [0.0, 0.0, 48.179]], "sites_fractional": [["Si", 0.0027, 0.4996, 0.5692], ["Si", 0.1667, 0.8339, 0.568], ["Si", 0.0042, 0.0035, 0.5673], ["Si", 0.1653, 0.3297, 0.5705], ["Si", 0.3348, 0.6701, 0.5689], ["Si", 0.3342, 0.1685, 0.5684], ["Si", 0.5023, 0.5027, 0.5698], ["Si", 0.6696, 0.8359, 0.5678], ["Si", 0.5026, 0.0038, 0.5687], ["Si", 0.67, 0.3401, 0.57], ["Si", 0.8383, 0.6742, 0.5682], ["Si", 0.8337, 0.1688, 0.5693], ["C", 0.1677, 0.6663, 0.5556], ["C", 0.3349, 0.0013, 0.5559], ["C", 0.1689, 0.1695, 0.555], ["C", 0.3332, 0.5003, 0.5577], ["C", 0.5018, 0.8353, 0.5557], ["C", 0.5023, 0.3364, 0.5563], ["C", 0.668, 0.6682, 0.5556], ["C", 0.8351, 0.0029, 0.5556], ["C", 0.6685, 0.1717, 0.5566], ["C", 0.8378, 0.5045, 0.5565], ["C", 0.0025, 0.8366, 0.5548], ["C", 0.0016, 0.3337, 0.5562], ["Si", 0.1666, 0.6661, 0.5165], ["Si", 0.3336, 0.0002, 0.5166], ["Si", 0.1671, 0.1676, 0.5163], ["Si", 0.333, 0.4996, 0.5173], ["Si", 0.5, 0.8335, 0.5165], ["Si", 0.5006, 0.334, 0.5169], ["Si", 0.6666, 0.6666, 0.5165], ["Si", 0.8335, 0.0007, 0.5164], ["Si", 0.667, 0.1679, 0.517], ["Si", 0.8341, 0.5006, 0.5169], ["Si", 0.0002, 0.8337, 0.5161], ["Si", 0.0004, 0.3333, 0.5169], ["C", 0.1667, 0.5, 0.5036], ["C", 0.3333, 0.8333, 0.5036], ["C", 0.1667, 1.0, 0.5036], ["C", 0.3333, 0.3333, 0.5036], ["C", 0.5, 0.6667, 0.5036], ["C", 0.5, 0.1667, 0.5036], ["C", 0.6667, 0.5, 0.5036], ["C", 0.8333, 0.8333, 0.5036], ["C", 0.6667, 1.0, 0.5036], ["C", 0.8333, 0.3333, 0.5036], ["C", 0.0, 0.6667, 0.5036], ["C", 0.0, 0.1667, 0.5036], ["Si", 0.1667, 0.5, 0.4643], ["Si", 0.3333, 0.8333, 0.4643], ["Si", 0.1667, 1.0, 0.4643], ["Si", 0.3333, 0.3333, 0.4643], ["Si", 0.5, 0.6667, 0.4643], ["Si", 0.5, 0.1667, 0.4643], ["Si", 0.6667, 0.5, 0.4643], ["Si", 0.8333, 0.8333, 0.4643], ["Si", 0.6667, 1.0, 0.4643], ["Si", 0.8333, 0.3333, 0.4643], ["Si", 0.0, 0.6667, 0.4643], ["Si", 0.0, 0.1667, 0.4643], ["C", 0.1667, 0.6667, 0.4512], ["C", 0.3333, 0.0, 0.4512], ["C", 0.1667, 0.1667, 0.4512], ["C", 0.3333, 0.5, 0.4512], ["C", 0.5, 0.8333, 0.4512], ["C", 0.5, 0.3333, 0.4512], ["C", 0.6667, 0.6667, 0.4512], ["C", 0.8333, 0.0, 0.4512], ["C", 0.6667, 0.1667, 0.4512], ["C", 0.8333, 0.5, 0.4512], ["C", 0.0, 0.8333, 0.4512], ["C", 0.0, 0.3333, 0.4512], ["Si", 0.1667, 0.6667, 0.412], ["Si", 0.3333, 0.0, 0.412], ["Si", 0.1667, 0.1667, 0.412], ["Si", 0.3333, 0.5, 0.412], ["Si", 0.5, 0.8333, 0.412], ["Si", 0.5, 0.3333, 0.412], ["Si", 0.6667, 0.6667, 0.412], ["Si", 0.8333, 0.0, 0.412], ["Si", 0.6667, 0.1667, 0.412], ["Si", 0.8333, 0.5, 0.412], ["Si", 0.0, 0.8333, 0.412], ["Si", 0.0, 0.3333, 0.412], ["C", 1.0, 0.5, 0.3991], ["C", 0.1667, 0.8333, 0.3991], ["C", 0.0, 0.0, 0.3991], ["C", 0.1667, 0.3333, 0.3991], ["C", 0.3333, 0.6667, 0.3991], ["C", 0.3333, 0.1667, 0.3991], ["C", 0.5, 0.5, 0.3991], ["C", 0.6667, 0.8333, 0.3991], ["C", 0.5, 1.0, 0.3991], ["C", 0.6667, 0.3333, 0.3991], ["C", 0.8333, 0.6667, 0.3991], ["C", 0.8333, 0.1667, 0.3991], ["Si", 1.0, 0.5, 0.3598], ["Si", 0.1667, 0.8333, 0.3598], ["Si", 0.0, 0.0, 0.3598], ["Si", 0.1667, 0.3333, 0.3598], ["Si", 0.3333, 0.6667, 0.3598], ["Si", 0.3333, 0.1667, 0.3598], ["Si", 0.5, 0.5, 0.3598], ["Si", 0.6667, 0.8333, 0.3598], ["Si", 0.5, 1.0, 0.3598], ["Si", 0.6667, 0.3333, 0.3598], ["Si", 0.8333, 0.6667, 0.3598], ["Si", 0.8333, 0.1667, 0.3598], ["C", 0.1667, 0.6667, 0.3467], ["C", 0.3333, 0.0, 0.3467], ["C", 0.1667, 0.1667, 0.3467], ["C", 0.3333, 0.5, 0.3467], ["C", 0.5, 0.8333, 0.3467], ["C", 0.5, 0.3333, 0.3467], ["C", 0.6667, 0.6667, 0.3467], ["C", 0.8333, 0.0, 0.3467], ["C", 0.6667, 0.1667, 0.3467], ["C", 0.8333, 0.5, 0.3467], ["C", 0.0, 0.8333, 0.3467], ["C", 0.0, 0.3333, 0.3467], ["H", 0.1667, 0.6667, 0.3245], ["H", 0.3333, 0.0, 0.3245], ["H", 0.1667, 0.1667, 0.3245], ["H", 0.3333, 0.5, 0.3245], ["H", 0.5, 0.8333, 0.3245], ["H", 0.5, 0.3333, 0.3245], ["H", 0.6667, 0.6667, 0.3245], ["H", 0.8333, 0.0, 0.3245], ["H", 0.6667, 0.1667, 0.3245], ["H", 0.8333, 0.5, 0.3245], ["H", 0.0, 0.8333, 0.3245], ["H", 0.0, 0.3333, 0.3245], ["Si", 0.997, 0.5008, 0.9997], ["Si", 0.1624, 0.8344, 0.0], ["Si", 0.9957, 0.003, 0.0021], ["Si", 0.1652, 0.3381, 0.0005], ["Si", 0.3312, 0.6683, 0.001], ["Si", 0.3264, 0.1682, 0.9986], ["Si", 0.5004, 0.5051, 0.0009], ["Si", 0.6635, 0.8375, 0.0014], ["Si", 0.4971, 0.0022, 0.9994], ["Si", 0.668, 0.3391, 0.9978], ["Si", 0.8302, 0.67, 0.0], ["Si", 0.8352, 0.17, 0.9998], ["C", 0.1641, 0.6685, 0.0126], ["C", 0.3308, 0.0031, 0.0121], ["C", 0.1641, 0.1704, 0.0133], ["C", 0.3325, 0.5021, 0.0134], ["C", 0.4971, 0.8363, 0.0137], ["C", 0.4975, 0.334, 0.0116], ["C", 0.6649, 0.6711, 0.0136], ["C", 0.83, 0.0026, 0.0138], ["C", 0.6663, 0.1701, 0.0112], ["C", 0.8319, 0.503, 0.0128], ["C", 0.9976, 0.8358, 0.0134], ["C", 0.9988, 0.3355, 0.0135], ["Si", 0.166, 0.667, 0.0521], ["Si", 0.333, 0.0008, 0.0518], ["Si", 0.1667, 0.1676, 0.0524], ["Si", 0.3332, 0.5002, 0.0525], ["Si", 0.4995, 0.8339, 0.0526], ["Si", 0.4996, 0.333, 0.0516], ["Si", 0.6664, 0.6673, 0.0526], ["Si", 0.8327, 0.0006, 0.0528], ["Si", 0.6667, 0.1677, 0.0515], ["Si", 0.8329, 0.5002, 0.0519], ["Si", 0.9996, 0.8333, 0.0524], ["Si", 0.9996, 0.3335, 0.0524], ["C", 0.1667, 0.5, 0.0652], ["C", 0.3333, 0.8333, 0.0652], ["C", 0.1667, 1.0, 0.0652], ["C", 0.3333, 0.3333, 0.0652], ["C", 0.5, 0.6667, 0.0652], ["C", 0.5, 0.1667, 0.0652], ["C", 0.6667, 0.5, 0.0652], ["C", 0.8333, 0.8333, 0.0652], ["C", 0.6667, 1.0, 0.0652], ["C", 0.8333, 0.3333, 0.0652], ["C", 0.0, 0.6667, 0.0652], ["C", 0.0, 0.1667, 0.0652], ["Si", 0.1667, 0.5, 0.1045], ["Si", 0.3333, 0.8333, 0.1045], ["Si", 0.1667, 1.0, 0.1045], ["Si", 0.3333, 0.3333, 0.1045], ["Si", 0.5, 0.6667, 0.1045], ["Si", 0.5, 0.1667, 0.1045], ["Si", 0.6667, 0.5, 0.1045], ["Si", 0.8333, 0.8333, 0.1045], ["Si", 0.6667, 1.0, 0.1045], ["Si", 0.8333, 0.3333, 0.1045], ["Si", 0.0, 0.6667, 0.1045], ["Si", 0.0, 0.1667, 0.1045], ["C", 0.1667, 0.6667, 0.1176], ["C", 0.3333, 0.0, 0.1176], ["C", 0.1667, 0.1667, 0.1176], ["C", 0.3333, 0.5, 0.1176], ["C", 0.5, 0.8333, 0.1176], ["C", 0.5, 0.3333, 0.1176], ["C", 0.6667, 0.6667, 0.1176], ["C", 0.8333, 0.0, 0.1176], ["C", 0.6667, 0.1667, 0.1176], ["C", 0.8333, 0.5, 0.1176], ["C", 0.0, 0.8333, 0.1176], ["C", 0.0, 0.3333, 0.1176], ["Si", 0.1667, 0.6667, 0.1568], ["Si", 0.3333, 0.0, 0.1568], ["Si", 0.1667, 0.1667, 0.1568], ["Si", 0.3333, 0.5, 0.1568], ["Si", 0.5, 0.8333, 0.1568], ["Si", 0.5, 0.3333, 0.1568], ["Si", 0.6667, 0.6667, 0.1568], ["Si", 0.8333, 0.0, 0.1568], ["Si", 0.6667, 0.1667, 0.1568], ["Si", 0.8333, 0.5, 0.1568], ["Si", 0.0, 0.8333, 0.1568], ["Si", 0.0, 0.3333, 0.1568], ["C", 1.0, 0.5, 0.1697], ["C", 0.1667, 0.8333, 0.1697], ["C", 0.0, 0.0, 0.1697], ["C", 0.1667, 0.3333, 0.1697], ["C", 0.3333, 0.6667, 0.1697], ["C", 0.3333, 0.1667, 0.1697], ["C", 0.5, 0.5, 0.1697], ["C", 0.6667, 0.8333, 0.1697], ["C", 0.5, 1.0, 0.1697], ["C", 0.6667, 0.3333, 0.1697], ["C", 0.8333, 0.6667, 0.1697], ["C", 0.8333, 0.1667, 0.1697], ["Si", 1.0, 0.5, 0.209], ["Si", 0.1667, 0.8333, 0.209], ["Si", 0.0, 0.0, 0.209], ["Si", 0.1667, 0.3333, 0.209], ["Si", 0.3333, 0.6667, 0.209], ["Si", 0.3333, 0.1667, 0.209], ["Si", 0.5, 0.5, 0.209], ["Si", 0.6667, 0.8333, 0.209], ["Si", 0.5, 1.0, 0.209], ["Si", 0.6667, 0.3333, 0.209], ["Si", 0.8333, 0.6667, 0.209], ["Si", 0.8333, 0.1667, 0.209], ["C", 0.1667, 0.6667, 0.2221], ["C", 0.3333, 0.0, 0.2221], ["C", 0.1667, 0.1667, 0.2221], ["C", 0.3333, 0.5, 0.2221], ["C", 0.5, 0.8333, 0.2221], ["C", 0.5, 0.3333, 0.2221], ["C", 0.6667, 0.6667, 0.2221], ["C", 0.8333, 0.0, 0.2221], ["C", 0.6667, 0.1667, 0.2221], ["C", 0.8333, 0.5, 0.2221], ["C", 0.0, 0.8333, 0.2221], ["C", 0.0, 0.3333, 0.2221], ["H", 0.1667, 0.6667, 0.2443], ["H", 0.3333, 0.0, 0.2443], ["H", 0.1667, 0.1667, 0.2443], ["H", 0.3333, 0.5, 0.2443], ["H", 0.5, 0.8333, 0.2443], ["H", 0.5, 0.3333, 0.2443], ["H", 0.6667, 0.6667, 0.2443], ["H", 0.8333, 0.0, 0.2443], ["H", 0.6667, 0.1667, 0.2443], ["H", 0.8333, 0.5, 0.2443], ["H", 0.0, 0.8333, 0.2443], ["H", 0.0, 0.3333, 0.2443], ["O", 0.4136, 0.6256, 0.9185], ["O", 0.2465, 0.4798, 0.6958], ["O", 0.865, 0.0146, 0.74], ["Hf", 0.0295, 0.9889, 0.7253], ["Hf", 0.3006, 0.1374, 0.8427], ["Hf", 0.8207, 0.7996, 0.8808], ["O", 0.074, 0.1872, 0.7077], ["O", 0.7135, 0.0023, 0.6969], ["Hf", 0.5141, 0.3143, 0.6861], ["O", 0.3376, 0.6866, 0.6035], ["O", 0.4705, 0.4497, 0.704], ["O", 0.264, 0.9975, 0.9107], ["Hf", 0.2582, 0.9629, 0.6768], ["Hf", 0.536, 0.4206, 0.7892], ["O", 0.3088, 0.1482, 0.7089], ["O", 0.151, 0.8399, 0.9659], ["O", 0.836, 0.256, 0.7369], ["Hf", 0.72, 0.7542, 0.7503], ["O", 0.3967, 0.3158, 0.7558], ["O", 0.2943, 0.1569, 0.9645], ["O", 0.1602, 0.3343, 0.9132], ["O", 0.485, 0.3926, 0.9192], ["O", 0.6807, 0.369, 0.6038], ["O", 0.6612, 0.8535, 0.9667], ["Hf", 0.965, 0.3797, 0.8097], ["O", 0.0013, 0.6549, 0.6558], ["O", 0.1728, 0.0731, 0.755], ["Hf", 0.1403, 0.9846, 0.9433], ["Hf", 0.4941, 0.8507, 0.6272], ["Hf", 0.4188, 0.1384, 0.7465], ["O", 0.1511, 0.3091, 0.6047], ["O", 0.1682, 0.0159, 0.8146], ["O", 0.0083, 0.0039, 0.6011], ["O", 0.5164, 0.5108, 0.6041], ["O", 0.3407, 0.6694, 0.9671], ["O", 0.8541, 0.1692, 0.9654], ["Hf", 0.4822, 0.8273, 0.9431], ["Hf", 0.9803, 0.3045, 0.6313], ["Hf", 0.3442, 0.4295, 0.9352], ["O", 0.4412, 0.6509, 0.6618], ["O", 0.9645, 0.9428, 0.9175], ["O", 0.2185, 0.426, 0.7532], ["Hf", 0.7545, 0.0671, 0.7661], ["O", 0.6718, 0.8606, 0.7776], ["Hf", 0.8529, 0.9209, 0.6308], ["O", 0.8887, 0.1692, 0.9141], ["O", 0.3089, 0.6766, 0.7696], ["O", 0.901, 0.4526, 0.7796], ["O", 0.8141, 0.669, 0.9667], ["O", 0.1102, 0.9725, 0.6503], ["O", 0.2967, 0.924, 0.7641], ["O", 0.3082, 0.3714, 0.6551], ["O", 0.0652, 0.8567, 0.6997], ["P", 0.2961, 0.5022, 0.6657], ["O", 0.0078, 0.4781, 0.9077], ["O", 0.7238, 0.5431, 0.8164], ["O", 0.8369, 0.1754, 0.6033], ["Hf", 0.0801, 0.5536, 0.8715], ["O", 0.4428, 0.3002, 0.8226], ["O", 0.2862, 0.6224, 0.8645], ["O", 0.4033, 0.8708, 0.9027], ["O", 0.9874, 0.1282, 0.6459], ["O", 0.6725, 0.9176, 0.6496], ["P", 0.2863, 0.5285, 0.778], ["O", 0.9334, 0.5255, 0.838], ["Hf", 0.4723, 0.7295, 0.883], ["P", 0.8782, 0.6304, 0.8261], ["Hf", 0.1158, 0.899, 0.7811], ["Hf", 0.1449, 0.6782, 0.629], ["O", 0.1534, 0.8159, 0.6013], ["O", 0.9877, 0.0042, 0.9678], ["O", 0.6737, 0.8422, 0.6022], ["O", 0.7731, 0.6424, 0.9089], ["O", 0.8893, 0.0037, 0.868], ["O", 0.685, 0.4686, 0.6647], ["Hf", 0.8311, 0.995, 0.9379], ["P", 0.2927, 0.9107, 0.8891], ["O", 0.0132, 0.3494, 0.854], ["O", 0.5601, 0.0302, 0.7523], ["O", 0.4908, 0.9864, 0.9653], ["O", 0.8592, 0.5392, 0.7152], ["O", 0.201, 0.2004, 0.8669], ["O", 0.4283, 0.5397, 0.7877], ["Hf", 0.006, 0.3514, 0.9385], ["O", 0.5379, 0.7518, 0.7253], ["O", 0.0125, 0.4931, 0.6041], ["O", 0.8985, 0.729, 0.8509], ["O", 0.937, 0.828, 0.7563], ["O", 0.8544, 0.1783, 0.7996], ["O", 0.6494, 0.8791, 0.9144], ["O", 0.5907, 0.274, 0.7734], ["O", 0.5072, 0.5133, 0.9665], ["Hf", 0.7686, 0.4062, 0.747], ["O", 0.6257, 0.7201, 0.8649], ["O", 0.5105, 0.0009, 0.6026], ["O", 0.6761, 0.3565, 0.9641], ["O", 0.3647, 0.0073, 0.8639], ["O", 0.9958, 0.4856, 0.9663], ["Hf", 0.6828, 0.5284, 0.625], ["O", 0.7714, 0.7412, 0.6552], ["Hf", 0.206, 0.1674, 0.6329], ["Hf", 0.636, 0.7992, 0.6867], ["Hf", 0.8796, 0.668, 0.6854], ["O", 0.7883, 0.7782, 0.7083], ["O", 0.989, 0.7184, 0.8041], ["Hf", 0.8832, 0.1901, 0.7018], ["O", 0.3821, 0.161, 0.6579], ["O", 0.3241, 0.8434, 0.6499], ["O", 0.5903, 0.2608, 0.7186], ["O", 0.353, 0.9054, 0.7082], ["O", 0.8928, 0.2983, 0.6677], ["O", 0.8374, 0.6874, 0.6025], ["O", 0.6852, 0.5564, 0.7593], ["Hf", 0.6743, 0.5128, 0.9401], ["Hf", 0.4128, 0.8363, 0.7405], ["O", 0.153, 0.773, 0.8814], ["Hf", 0.2808, 0.3367, 0.7232], ["Hf", 0.025, 0.2009, 0.8785], ["O", 0.1695, 0.3501, 0.966], ["O", 0.1753, 0.4675, 0.8021], ["O", 0.3243, 0.1689, 0.6018], ["O", 0.1776, 0.5083, 0.6475]]}, "structure_after_r2scan": {"lattice_angstrom": [[9.228, 5.328, 0.0], [-9.228, 5.328, 0.0], [0.0, 0.0, 48.179]], "sites_fractional": [["Si", 0.0032, 0.4977, 0.5689], ["Si", 0.167, 0.8317, 0.5681], ["Si", 0.004, 0.0003, 0.5679], ["Si", 0.1666, 0.3278, 0.5703], ["Si", 0.3349, 0.668, 0.5689], ["Si", 0.3345, 0.1662, 0.5683], ["Si", 0.5034, 0.5007, 0.5696], ["Si", 0.6688, 0.8337, 0.5679], ["Si", 0.502, 0.0017, 0.5687], ["Si", 0.6701, 0.3368, 0.5694], ["Si", 0.838, 0.6709, 0.5678], ["Si", 0.8343, 0.1651, 0.5693], ["C", 0.1679, 0.6647, 0.5556], ["C", 0.3348, 0.9993, 0.5559], ["C", 0.1687, 0.1667, 0.5552], ["C", 0.3341, 0.4988, 0.5577], ["C", 0.5017, 0.8337, 0.5557], ["C", 0.5024, 0.3341, 0.5561], ["C", 0.6682, 0.667, 0.5555], ["C", 0.8354, 0.0001, 0.5557], ["C", 0.6691, 0.169, 0.5567], ["C", 0.8378, 0.5019, 0.5562], ["C", 0.0029, 0.8346, 0.555], ["C", 0.0016, 0.3312, 0.5563], ["Si", 0.1667, 0.6659, 0.5165], ["Si", 0.3335, 0.9998, 0.5166], ["Si", 0.1668, 0.1669, 0.5165], ["Si", 0.3332, 0.4994, 0.5173], ["Si", 0.5, 0.8332, 0.5165], ["Si", 0.5005, 0.3336, 0.5169], ["Si", 0.6666, 0.6665, 0.5165], ["Si", 0.8337, 0.0002, 0.5166], ["Si", 0.6671, 0.1673, 0.517], ["Si", 0.8343, 0.5002, 0.5168], ["Si", 0.0004, 0.8335, 0.5162], ["Si", 0.0003, 0.3328, 0.5169], ["C", 0.1667, 0.5, 0.5036], ["C", 0.3333, 0.8333, 0.5036], ["C", 0.1667, 1.0, 0.5036], ["C", 0.3333, 0.3333, 0.5036], ["C", 0.5, 0.6667, 0.5036], ["C", 0.5, 0.1667, 0.5036], ["C", 0.6667, 0.5, 0.5036], ["C", 0.8333, 0.8333, 0.5036], ["C", 0.6667, 1.0, 0.5036], ["C", 0.8333, 0.3333, 0.5036], ["C", 0.0, 0.6667, 0.5036], ["C", 0.0, 0.1667, 0.5036], ["Si", 0.1667, 0.5, 0.4643], ["Si", 0.3333, 0.8333, 0.4643], ["Si", 0.1667, 1.0, 0.4643], ["Si", 0.3333, 0.3333, 0.4643], ["Si", 0.5, 0.6667, 0.4643], ["Si", 0.5, 0.1667, 0.4643], ["Si", 0.6667, 0.5, 0.4643], ["Si", 0.8333, 0.8333, 0.4643], ["Si", 0.6667, 1.0, 0.4643], ["Si", 0.8333, 0.3333, 0.4643], ["Si", 0.0, 0.6667, 0.4643], ["Si", 0.0, 0.1667, 0.4643], ["C", 0.1667, 0.6667, 0.4512], ["C", 0.3333, 0.0, 0.4512], ["C", 0.1667, 0.1667, 0.4512], ["C", 0.3333, 0.5, 0.4512], ["C", 0.5, 0.8333, 0.4512], ["C", 0.5, 0.3333, 0.4512], ["C", 0.6667, 0.6667, 0.4512], ["C", 0.8333, 0.0, 0.4512], ["C", 0.6667, 0.1667, 0.4512], ["C", 0.8333, 0.5, 0.4512], ["C", 0.0, 0.8333, 0.4512], ["C", 0.0, 0.3333, 0.4512], ["Si", 0.1667, 0.6667, 0.412], ["Si", 0.3333, 0.0, 0.412], ["Si", 0.1667, 0.1667, 0.412], ["Si", 0.3333, 0.5, 0.412], ["Si", 0.5, 0.8333, 0.412], ["Si", 0.5, 0.3333, 0.412], ["Si", 0.6667, 0.6667, 0.412], ["Si", 0.8333, 0.0, 0.412], ["Si", 0.6667, 0.1667, 0.412], ["Si", 0.8333, 0.5, 0.412], ["Si", 0.0, 0.8333, 0.412], ["Si", 0.0, 0.3333, 0.412], ["C", 1.0, 0.5, 0.3991], ["C", 0.1667, 0.8333, 0.3991], ["C", 0.0, 0.0, 0.3991], ["C", 0.1667, 0.3333, 0.3991], ["C", 0.3333, 0.6667, 0.3991], ["C", 0.3333, 0.1667, 0.3991], ["C", 0.5, 0.5, 0.3991], ["C", 0.6667, 0.8333, 0.3991], ["C", 0.5, 1.0, 0.3991], ["C", 0.6667, 0.3333, 0.3991], ["C", 0.8333, 0.6667, 0.3991], ["C", 0.8333, 0.1667, 0.3991], ["Si", 1.0, 0.5, 0.3598], ["Si", 0.1667, 0.8333, 0.3598], ["Si", 0.0, 0.0, 0.3598], ["Si", 0.1667, 0.3333, 0.3598], ["Si", 0.3333, 0.6667, 0.3598], ["Si", 0.3333, 0.1667, 0.3598], ["Si", 0.5, 0.5, 0.3598], ["Si", 0.6667, 0.8333, 0.3598], ["Si", 0.5, 1.0, 0.3598], ["Si", 0.6667, 0.3333, 0.3598], ["Si", 0.8333, 0.6667, 0.3598], ["Si", 0.8333, 0.1667, 0.3598], ["C", 0.1667, 0.6667, 0.3467], ["C", 0.3333, 0.0, 0.3467], ["C", 0.1667, 0.1667, 0.3467], ["C", 0.3333, 0.5, 0.3467], ["C", 0.5, 0.8333, 0.3467], ["C", 0.5, 0.3333, 0.3467], ["C", 0.6667, 0.6667, 0.3467], ["C", 0.8333, 0.0, 0.3467], ["C", 0.6667, 0.1667, 0.3467], ["C", 0.8333, 0.5, 0.3467], ["C", 0.0, 0.8333, 0.3467], ["C", 0.0, 0.3333, 0.3467], ["H", 0.1667, 0.6667, 0.3245], ["H", 0.3333, 0.0, 0.3245], ["H", 0.1667, 0.1667, 0.3245], ["H", 0.3333, 0.5, 0.3245], ["H", 0.5, 0.8333, 0.3245], ["H", 0.5, 0.3333, 0.3245], ["H", 0.6667, 0.6667, 0.3245], ["H", 0.8333, 0.0, 0.3245], ["H", 0.6667, 0.1667, 0.3245], ["H", 0.8333, 0.5, 0.3245], ["H", 0.0, 0.8333, 0.3245], ["H", 0.0, 0.3333, 0.3245], ["Si", 0.996, 0.496, 0.9991], ["Si", 0.1619, 0.8322, 0.9998], ["Si", 0.9955, 0.9995, 0.0018], ["Si", 0.1657, 0.3359, 0.001], ["Si", 0.3303, 0.6655, 0.0012], ["Si", 0.327, 0.1665, 0.9984], ["Si", 0.5004, 0.5017, 0.0007], ["Si", 0.6626, 0.8335, 0.0015], ["Si", 0.4967, 0.9981, 0.9989], ["Si", 0.6678, 0.3349, 0.9982], ["Si", 0.8298, 0.6666, 0.0001], ["Si", 0.8345, 0.1655, 0.9998], ["C", 0.1627, 0.6655, 0.0123], ["C", 0.3311, 0.001, 0.0117], ["C", 0.164, 0.1674, 0.0131], ["C", 0.3332, 0.5002, 0.0135], ["C", 0.4967, 0.8335, 0.0137], ["C", 0.4976, 0.3314, 0.0117], ["C", 0.6644, 0.6678, 0.0136], ["C", 0.8298, 0.9988, 0.0138], ["C", 0.6657, 0.1661, 0.0112], ["C", 0.8321, 0.5001, 0.0127], ["C", 0.9972, 0.833, 0.0133], ["C", 0.9982, 0.3321, 0.0135], ["Si", 0.1655, 0.6664, 0.0519], ["Si", 0.3332, 0.0005, 0.0516], ["Si", 0.1665, 0.1669, 0.0523], ["Si", 0.3335, 0.5, 0.0525], ["Si", 0.4994, 0.8335, 0.0525], ["Si", 0.4994, 0.3324, 0.0516], ["Si", 0.6662, 0.6668, 0.0525], ["Si", 0.8326, 0.9998, 0.0527], ["Si", 0.6666, 0.1667, 0.0514], ["Si", 0.8332, 0.4998, 0.0518], ["Si", 0.9994, 0.8328, 0.0523], ["Si", 0.9994, 0.3329, 0.0523], ["C", 0.1667, 0.5, 0.0652], ["C", 0.3333, 0.8333, 0.0652], ["C", 0.1667, 1.0, 0.0652], ["C", 0.3333, 0.3333, 0.0652], ["C", 0.5, 0.6667, 0.0652], ["C", 0.5, 0.1667, 0.0652], ["C", 0.6667, 0.5, 0.0652], ["C", 0.8333, 0.8333, 0.0652], ["C", 0.6667, 1.0, 0.0652], ["C", 0.8333, 0.3333, 0.0652], ["C", 0.0, 0.6667, 0.0652], ["C", 0.0, 0.1667, 0.0652], ["Si", 0.1667, 0.5, 0.1045], ["Si", 0.3333, 0.8333, 0.1045], ["Si", 0.1667, 1.0, 0.1045], ["Si", 0.3333, 0.3333, 0.1045], ["Si", 0.5, 0.6667, 0.1045], ["Si", 0.5, 0.1667, 0.1045], ["Si", 0.6667, 0.5, 0.1045], ["Si", 0.8333, 0.8333, 0.1045], ["Si", 0.6667, 1.0, 0.1045], ["Si", 0.8333, 0.3333, 0.1045], ["Si", 0.0, 0.6667, 0.1045], ["Si", 0.0, 0.1667, 0.1045], ["C", 0.1667, 0.6667, 0.1176], ["C", 0.3333, 0.0, 0.1176], ["C", 0.1667, 0.1667, 0.1176], ["C", 0.3333, 0.5, 0.1176], ["C", 0.5, 0.8333, 0.1176], ["C", 0.5, 0.3333, 0.1176], ["C", 0.6667, 0.6667, 0.1176], ["C", 0.8333, 0.0, 0.1176], ["C", 0.6667, 0.1667, 0.1176], ["C", 0.8333, 0.5, 0.1176], ["C", 0.0, 0.8333, 0.1176], ["C", 0.0, 0.3333, 0.1176], ["Si", 0.1667, 0.6667, 0.1568], ["Si", 0.3333, 0.0, 0.1568], ["Si", 0.1667, 0.1667, 0.1568], ["Si", 0.3333, 0.5, 0.1568], ["Si", 0.5, 0.8333, 0.1568], ["Si", 0.5, 0.3333, 0.1568], ["Si", 0.6667, 0.6667, 0.1568], ["Si", 0.8333, 0.0, 0.1568], ["Si", 0.6667, 0.1667, 0.1568], ["Si", 0.8333, 0.5, 0.1568], ["Si", 0.0, 0.8333, 0.1568], ["Si", 0.0, 0.3333, 0.1568], ["C", 1.0, 0.5, 0.1697], ["C", 0.1667, 0.8333, 0.1697], ["C", 0.0, 0.0, 0.1697], ["C", 0.1667, 0.3333, 0.1697], ["C", 0.3333, 0.6667, 0.1697], ["C", 0.3333, 0.1667, 0.1697], ["C", 0.5, 0.5, 0.1697], ["C", 0.6667, 0.8333, 0.1697], ["C", 0.5, 1.0, 0.1697], ["C", 0.6667, 0.3333, 0.1697], ["C", 0.8333, 0.6667, 0.1697], ["C", 0.8333, 0.1667, 0.1697], ["Si", 1.0, 0.5, 0.209], ["Si", 0.1667, 0.8333, 0.209], ["Si", 0.0, 0.0, 0.209], ["Si", 0.1667, 0.3333, 0.209], ["Si", 0.3333, 0.6667, 0.209], ["Si", 0.3333, 0.1667, 0.209], ["Si", 0.5, 0.5, 0.209], ["Si", 0.6667, 0.8333, 0.209], ["Si", 0.5, 1.0, 0.209], ["Si", 0.6667, 0.3333, 0.209], ["Si", 0.8333, 0.6667, 0.209], ["Si", 0.8333, 0.1667, 0.209], ["C", 0.1667, 0.6667, 0.2221], ["C", 0.3333, 0.0, 0.2221], ["C", 0.1667, 0.1667, 0.2221], ["C", 0.3333, 0.5, 0.2221], ["C", 0.5, 0.8333, 0.2221], ["C", 0.5, 0.3333, 0.2221], ["C", 0.6667, 0.6667, 0.2221], ["C", 0.8333, 0.0, 0.2221], ["C", 0.6667, 0.1667, 0.2221], ["C", 0.8333, 0.5, 0.2221], ["C", 0.0, 0.8333, 0.2221], ["C", 0.0, 0.3333, 0.2221], ["H", 0.1667, 0.6667, 0.2443], ["H", 0.3333, 0.0, 0.2443], ["H", 0.1667, 0.1667, 0.2443], ["H", 0.3333, 0.5, 0.2443], ["H", 0.5, 0.8333, 0.2443], ["H", 0.5, 0.3333, 0.2443], ["H", 0.6667, 0.6667, 0.2443], ["H", 0.8333, 0.0, 0.2443], ["H", 0.6667, 0.1667, 0.2443], ["H", 0.8333, 0.5, 0.2443], ["H", 0.0, 0.8333, 0.2443], ["H", 0.0, 0.3333, 0.2443], ["O", 0.4049, 0.5995, 0.9193], ["O", 0.2341, 0.4529, 0.6952], ["O", 0.862, 0.9799, 0.7471], ["Hf", 0.0165, 0.9567, 0.7262], ["Hf", 0.2986, 0.1199, 0.8412], ["Hf", 0.8217, 0.7797, 0.8809], ["O", 0.0755, 0.1627, 0.7105], ["O", 0.7678, 0.9994, 0.6972], ["Hf", 0.5254, 0.3131, 0.6859], ["O", 0.337, 0.6838, 0.6034], ["O", 0.4725, 0.4406, 0.7046], ["O", 0.2569, 0.9729, 0.9105], ["Hf", 0.2747, 0.9673, 0.6785], ["Hf", 0.5364, 0.3992, 0.788], ["O", 0.3258, 0.148, 0.7069], ["O", 0.1518, 0.8413, 0.9657], ["O", 0.847, 0.2429, 0.7359], ["Hf", 0.7143, 0.7434, 0.7506], ["O", 0.3934, 0.2882, 0.7558], ["O", 0.2976, 0.1603, 0.9638], ["O", 0.1562, 0.2877, 0.9154], ["O", 0.4939, 0.3794, 0.9189], ["O", 0.6818, 0.3613, 0.6035], ["O", 0.6578, 0.845, 0.9668], ["Hf", 0.9605, 0.357, 0.8105], ["O", 0.989, 0.6381, 0.6532], ["O", 0.1834, 0.0332, 0.7508], ["Hf", 0.1423, 0.9837, 0.9427], ["Hf", 0.4911, 0.849, 0.6271], ["Hf", 0.4242, 0.1132, 0.744], ["O", 0.1534, 0.3062, 0.6044], ["O", 0.1663, 0.0053, 0.8123], ["O", 0.0056, 0.9979, 0.6019], ["O", 0.5214, 0.5079, 0.6038], ["O", 0.3372, 0.6663, 0.9673], ["O", 0.8529, 0.1587, 0.9656], ["Hf", 0.4783, 0.816, 0.9432], ["Hf", 0.9867, 0.3061, 0.6302], ["Hf", 0.3453, 0.4019, 0.9355], ["O", 0.4421, 0.6408, 0.6633], ["O", 0.9616, 0.9295, 0.9172], ["O", 0.2107, 0.3949, 0.7535], ["Hf", 0.7576, 0.0645, 0.7652], ["O", 0.6175, 0.8421, 0.7715], ["Hf", 0.8479, 0.933, 0.631], ["O", 0.8839, 0.1541, 0.9142], ["O", 0.3001, 0.6471, 0.7685], ["O", 0.9041, 0.4316, 0.7793], ["O", 0.8143, 0.6642, 0.9667], ["O", 0.1307, 0.9759, 0.6521], ["O", 0.318, 0.9094, 0.7692], ["O", 0.3154, 0.3663, 0.6544], ["O", 0.071, 0.8445, 0.6991], ["P", 0.2974, 0.4925, 0.666], ["O", 0.0278, 0.4613, 0.9078], ["O", 0.7314, 0.5313, 0.814], ["O", 0.8395, 0.1638, 0.6036], ["Hf", 0.0826, 0.5329, 0.8711], ["O", 0.4475, 0.2819, 0.8221], ["O", 0.2863, 0.5983, 0.8647], ["O", 0.4, 0.851, 0.9016], ["O", 0.9977, 0.1328, 0.6468], ["O", 0.6641, 0.92, 0.6509], ["P", 0.2791, 0.5009, 0.7777], ["O", 0.9263, 0.5001, 0.8384], ["Hf", 0.4709, 0.7047, 0.8841], ["P", 0.8822, 0.6116, 0.8257], ["Hf", 0.1244, 0.8765, 0.781], ["Hf", 0.1463, 0.6759, 0.629], ["O", 0.1559, 0.814, 0.6015], ["O", 0.9887, 0.9985, 0.9674], ["O", 0.6698, 0.8405, 0.6025], ["O", 0.7845, 0.6264, 0.9089], ["O", 0.8869, 0.9834, 0.8678], ["O", 0.6897, 0.4789, 0.6649], ["Hf", 0.827, 0.9802, 0.9376], ["P", 0.2879, 0.8899, 0.8884], ["O", 0.0114, 0.327, 0.8543], ["O", 0.5734, 0.0364, 0.7497], ["O", 0.4906, 0.978, 0.9648], ["O", 0.8716, 0.5294, 0.7144], ["O", 0.1974, 0.1809, 0.8653], ["O", 0.4232, 0.515, 0.787], ["Hf", 0.0085, 0.3342, 0.9397], ["O", 0.5411, 0.7414, 0.7224], ["O", 0.0151, 0.4904, 0.6037], ["O", 0.8959, 0.7099, 0.8501], ["O", 0.9357, 0.802, 0.7582], ["O", 0.8444, 0.1556, 0.8009], ["O", 0.6449, 0.8579, 0.9143], ["O", 0.5993, 0.2628, 0.7722], ["O", 0.5075, 0.5047, 0.9662], ["Hf", 0.7749, 0.3971, 0.7464], ["O", 0.6239, 0.6925, 0.8664], ["O", 0.5079, 0.9983, 0.6026], ["O", 0.6758, 0.3475, 0.9644], ["O", 0.3572, 0.9879, 0.8631], ["O", 0.9925, 0.4733, 0.9658], ["Hf", 0.6869, 0.521, 0.6241], ["O", 0.7859, 0.7606, 0.6563], ["Hf", 0.214, 0.1631, 0.6333], ["Hf", 0.6479, 0.7941, 0.6859], ["Hf", 0.8854, 0.6588, 0.6852], ["O", 0.7906, 0.7596, 0.71], ["O", 0.0048, 0.6994, 0.8055], ["Hf", 0.9109, 0.1996, 0.7], ["O", 0.4036, 0.1602, 0.6572], ["O", 0.3236, 0.8356, 0.6513], ["O", 0.6041, 0.2588, 0.7176], ["O", 0.3676, 0.9188, 0.7136], ["O", 0.8971, 0.2985, 0.6664], ["O", 0.8366, 0.6788, 0.602], ["O", 0.6822, 0.5429, 0.7582], ["Hf", 0.6787, 0.5039, 0.9407], ["Hf", 0.4336, 0.8269, 0.7454], ["O", 0.1497, 0.7516, 0.8803], ["Hf", 0.2858, 0.3162, 0.7234], ["Hf", 0.0223, 0.1786, 0.8791], ["O", 0.173, 0.3487, 0.9666], ["O", 0.1701, 0.4418, 0.8021], ["O", 0.3278, 0.1658, 0.6016], ["O", 0.1825, 0.5039, 0.6473]]}, "definitions": "The barrier for holes is the channel's valence edge less the insulator's, and that for electrons is the insulator's conduction edge less the channel's. By our own rule, the glass's valence edge passes over one filled level for every 20 anions, which in oxides usually puts it 0.2 to 0.7 eV under the highest, and with nitrogen can put it further. Its conduction edge passes over up to as many empty levels that are spread over fewer than ten atoms.", "run_times": ["r²SCAN and HSE06 on the channel's crystal (8 atoms): 8 s on 16 vCPUs (Intel Xeon).", "melt, quench and vibrations of the glass with PET-MAD, 6 runs (110 atoms): 2,249 to 2,726 s each on 4 vCPUs (AMD EPYC).", "r²SCAN relaxation of the glass in the DFT code, 6 runs (110 atoms): 255 to 842 s each on 16 vCPUs (AMD EPYC).", "levels of the glass in the DFT code, once with HSE06 and twice with dielectric-dependent PBE0, 6 runs (110 atoms): 584 to 987 s each on 16 vCPUs (AMD EPYC, Intel Xeon).", "melt and quench of the insulator on the channel with PET-MAD, 10 runs (290 atoms): 772 to 2,811 s each on 16 vCPUs (AMD EPYC, Intel Xeon).", "r²SCAN relaxation of the stack in the DFT code, 10 runs (386 atoms): 265 to 628 s each on 16 vCPUs (AMD EPYC, Intel Xeon)."]}